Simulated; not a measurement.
{"what": "Modifying a surface, as before an etch: H replaced by I, on Si₀.₅Ge₀.₅(100)-(2×1), with one H on each dimer atom", "coverage": "2 exchanges in the cell, which is 1.6 per nm², or 1/4 for each (1×1) cell of the unreconstructed face", "series": "The coverage changes, through 1, 2, 4, 6 and 8 in the cell.", "method": "Plane-wave PAW DFT in our DFT code, with a smooth cutoff centred on 570 eV, a Γ-centred 3×3 mesh, a dipole correction, and Gaussian smearing of 0.02 eV, extrapolated to zero. Slabs and gases were relaxed in r²SCAN+rVV10. RPBE, rev-vdW-DF2 and HSE06 are single points on the r²SCAN+rVV10 structures and lattice, and of those only rev-vdW-DF2 has dispersion. The cell keeps the untreated lattice, so a modified layer can be strained. Energies have no zero-point, thermal or spin–orbit terms, and none is a barrier. Each slab's energy had a search for lower electronic states, spin-polarised ones included (a lighter one in HSE06). Each gas is the lowest of a few shapes, in each functional's own lowest spin, which needn't be the measured ground state.", "starting_surface": "Ge₂₈H₂₄Si₂₈, over 122.5 Å². The slab was cut from the bulk crystal, with 7 atomic layers and an H-capped back. The lowest 2 layers and their H are held. The alloy is one random arrangement, with each layer half Ge and every dimer Si–Ge, whereas Ge gathers at a real face.", "search": "Basin hopping with short anneals, on the learned potentials PET-MAD-XS and PET-MAD-S (1.6), which have no spin, tried 5,095 structures, with the added atoms on the surface, in its bonds and beneath it. The lowest structures with other added elements were also tried here, first on a learned potential. The surface's own atoms could move, but none was added or lost beyond the exchange, which fixes only the net composition. A structure didn't count if a molecule had come off (but for a hydride that hydrogen bonds hold), if two like added atoms had bonded, if one lay among the held atoms, or if it stood over 6 Å above the starting top. Nor did a plain overlayer beneath which Si and Ge had changed places, though in r²SCAN+rVV10 two such exchanges together lowered the bare face's mean reaction energies with H, F, Cl and Br by 1 to 14% (0.06 to 0.77 eV a cell). DFT calculated 10 of them and relaxed 9, with PET-MAD-S choosing the optimiser's steps. The lowest in this cell needn't be the real surface's form, nor one that it can reach.", "known_errors": "This kind's check against measurements passed for structures, and missed for energies and levels. In r²SCAN+rVV10, 25 bond lengths of adatoms on metals, Si and Ge were off by a mean 1.3% (0.03 Å), and the commonest site was right in all 30 layers, though for I on Ni(100) the lowest structure was a rebuilt one, and not the measured overlayer. It overbound H, O, Cl and I on metals by a mean 12% of the bond to the free atom (0.41 eV in 14 cases, against a mark of 8%), and by 28% in the four with a halogen. On those 14, rev-vdW-DF2 erred by 12% and RPBE by 5%. They take the lowest calculated coverage, which can be below the measured one. In r²SCAN+rVV10, eight changes of a work function, ionisation energy or electron affinity were off by a mean 38% (0.51 eV, against a mark of 25%), and 11 of 12 measured signs were right. The largest error was 87% (2.6 eV), for O on diamond, where the search found a rebuilt layer that the real surface needn't have. No binding energy was checked on a semiconductor. Against nine measured enthalpies of reactions among main-group gases, the bare electronic energies were off by a mean 2% (0.16 eV) in r²SCAN+rVV10, 8% in RPBE, 5% in rev-vdW-DF2 and 2% in HSE06. Against four of tungsten's fluorides, which also lack spin–orbit coupling, r²SCAN+rVV10 overbound by a mean 7% (0.9 eV). Removal energies haven't been checked against measurements, and aren't etch rates. They can jump by several eV between coverages, with how well the hole heals. Of about 1,600 whose remaining atoms another calculation also reached, a fifth were over 10% lower with the rest in its lowest known form. RPBE's removal energies can be far below the others'. In one test each on Si, TiN and HfO₂, relaxing the slabs in RPBE at its own volume raised them by 1, 5 and 19% (up to 0.65 eV), which closed under a fifth of that difference. A second search, twice as hard and from another seed, ended over 0.05 eV a cell above or below the first in 3 of 78 plain overlayers, and in 33 of 76 rebuilt layers. Those 33 differed by a median 3% of the mean reaction energy (0.04 eV), and four by over 10%. On the same structures and one k-point, VASP differed from our DFT code by a mean 0.7% in both 173 reaction energies (0.01 eV) and 100 removal energies (0.03 eV).", "lowest_structure_in_r²SCAN+rVV10": "The added atoms lie on the surface, and break none of its back bonds.", "reaction_energies_eV (negative is downhill)": [{"reaction": "H(surface) + HI(g) → I(surface) + H₂(g)", "mean_from_the_starting_surface": {"r²SCAN+rVV10": -1.0, "RPBE": -0.76, "rev-vdW-DF2": -1.02, "HSE06": -0.78}, "methods_on_its_sign": "they agree", "mean_from_1_to_2_in_the_cell": {"r²SCAN+rVV10": -1.0, "RPBE": -0.75, "rev-vdW-DF2": -1.02, "HSE06": -0.77}}, {"reaction": "H(surface) + 1/2 I₂(g) → I(surface) + 1/2 H₂(g)", "mean_from_the_starting_surface": {"r²SCAN+rVV10": -1.05, "RPBE": -0.8, "rev-vdW-DF2": -1.03, "HSE06": -0.86}, "methods_on_its_sign": "they agree"}], "taking_off_an_atom": {"about": "The energy to take one atom of the surface into the gas, alone or with ligands from within 5 Å. PET-MAD-S ranked up to 12 unlike atoms that have enough within that reach, mostly with only their own and the nearest others, and DFT relaxed what the easiest of those left behind. That had no further search, so each value is an upper bound on its reaction's energy in this cell. A lone atom was taken from a modified site. Bonds and moves are net changes, since a like atom can drop into the hole. Only these products were tried.", "from_this_surface": [{"leaves_as": "GeI(g)", "its_unpaired_electrons_in_r²SCAN+rVV10": 1, "energy_eV": {"r²SCAN+rVV10": 5.37, "RPBE": 4.02, "rev-vdW-DF2": 4.78, "HSE06": 5.09}, "methods_on_the_sign": "they agree", "bonds_cut": {"Ge–Ge": 2, "Ge–Si": 1}, "its_ligands": "It had 1 of its 1 ligand already.", "atoms_tried": 5, "largest_move_of_the_rest_Å": 0.97}], "from_the_starting_surface": [{"leaves_as": "SiH(g)", "its_unpaired_electrons_in_r²SCAN+rVV10": 1, "energy_eV": {"r²SCAN+rVV10": 6.18, "RPBE": 5.19, "rev-vdW-DF2": 5.57, "HSE06": 5.98}, "methods_on_the_sign": "they agree", "bonds_cut": {"Ge–Si": 2, "Si–Si": 1, "Si–H": 1, "Ge–H": 1}, "net_bonds_gained_by_the_rest": {"Si–H": 1}, "its_ligands": "It had 1 of its 1 ligand, but by the net change it left 1 of those behind, and took 1 from other atoms.", "atoms_tried": 10, "largest_move_of_the_rest_Å": 1.93}, {"leaves_as": "GeH(g)", "its_unpaired_electrons_in_r²SCAN+rVV10": 1, "energy_eV": {"r²SCAN+rVV10": 5.93, "RPBE": 4.78, "rev-vdW-DF2": 5.34, "HSE06": 5.79}, "methods_on_the_sign": "they agree", "bonds_cut": {"Ge–Ge": 2, "Ge–Si": 1}, "its_ligands": "It had 1 of its 1 ligand already.", "atoms_tried": 10, "largest_move_of_the_rest_Å": 1.14, "with_the_rest_in_its_lowest_known_form": {"about": "Another calculation reached a lower structure of the remaining atoms, from another starting surface on the same held atoms. Getting there from this one may take several hops, which weren't calculated.", "energy_eV": {"r²SCAN+rVV10": 5.74, "RPBE": 4.57, "rev-vdW-DF2": 5.11, "HSE06": 5.59}}}]}, "the_modified_layer": {"about": "All in r²SCAN+rVV10, as means over each group. For the surface's own atoms, two numbers are the values before and after the modification. Bonds are judged by distance. A back bond joins two of the starting surface's atoms, other than H and terminal groups, and counts as broken once it's 25% longer or another atom has gone into it. ICOHP (more negative for a stronger covalent bond, and not a bond energy) and the bond order ICOBI come from our DFT code's own, still provisional projection, and compare only between bonds of the same elements. Bader's charges are left out where their basins are in doubt. Löwdin's depend on the projection, and show only trends.", "added_atoms": [{"atoms": "2 I, bonded to 1 Ge", "height_over_those_Å": 2.37, "Bader_charge_e": -0.36, "Löwdin_charge_e": -0.13, "I–Ge": {"length_Å": 2.554, "ICOHP_eV": -4.89, "ICOBI": 0.91}}], "lowest_and_highest_added_atom_over_the_starting_top_Å": [0.82, 0.87], "mean_distance_to_the_nearest_like_added_atom_Å": {"I": 7.79}, "the_surface's_atoms": [{"atoms": "2 Ge, bonded to 1 I of the added atoms", "rise_Å": -0.07, "Bader_charge_e": [0.19, 0.11], "change_of_Löwdin_charge_e": 0.04, "back_bonds_an_atom": {"before": 3.0, "kept": 3.0}, "kept_back_bonds": {"to": "Ge, Si", "length_Å": [2.439, 2.443], "ICOHP_eV": [-5.13, -5.07], "ICOBI": [0.91, 0.875]}}], "broken_back_bonds_in_the_cell": 0}, "levels_eV": {"about": "The edges are the highest filled and lowest empty levels on the mesh, from the vacuum over the top face. The whole slab's are often states of its untreated back, so the upper half's take only levels with a third or more of their weight above about the starting slab's middle, and can jump by 1 eV or more as a level crosses that share. They are a thin slab's, which may be surface states, and aren't the bulk's ionisation energy or electron affinity.", "edges": {"r²SCAN+rVV10": {"before": {"whole_slab": [-5.04, -3.58], "upper_half": [-5.04, -3.58]}, "after": {"whole_slab": [-5.55, -4.12], "upper_half": [-5.55, -4.12]}}, "HSE06": {"before": {"whole_slab": [-5.24, -3.4], "upper_half": [-5.24, -3.4]}, "after": {"whole_slab": [-5.78, -3.96], "upper_half": [-5.78, -3.96]}}}, "rise_of_the_vacuum_level_over_the_held_atoms'_potential": {"r²SCAN+rVV10": 0.53, "RPBE": 0.5, "rev-vdW-DF2": 0.49, "HSE06": 0.56}}, "other_structures": {"others_that_r²SCAN+rVV10_relaxed_to_within_0.01_to_0.2_eV_a_cell": 6, "some_with_other_sites_or_bonds (which needn't be the next lowest)": [{"r²SCAN+rVV10_energy_above_this_one_eV_a_cell": 0.07, "added_atoms": "2 I bonded to 1 Si. Broken bonds of the surface's own: 0."}, {"r²SCAN+rVV10_energy_above_this_one_eV_a_cell": 0.72, "added_atoms": "1 I bonded to 1 Ge; 1 I bonded to 1 Ge and 1 Si. Broken bonds of the surface's own: 1."}]}, "structure": {"about": "Relaxed in r²SCAN+rVV10, in Cartesian Å, and without its 53 deepest atoms.", "cell": [[11.067, 0.0, 0.0], [0.0, 11.067, 0.0], [0.0, 0.0, 30.0]], "added": ["I 8.47 2.71 13.47", "I 2.97 8.26 13.43"], "others": ["H 2.83 2.53 12.59", "H 8.37 8.16 12.56", "H 10.89 5.64 12.54", "H 5.74 5.46 12.53", "H 5.37 0.03 12.51", "H 0.19 10.98 12.49", "Ge 3.26 2.18 11.16", "Si 10.52 6.05 11.15", "Ge 8.80 7.78 11.14", "Si 4.99 0.46 11.13", "Si 6.05 5.09 11.12", "Ge 7.77 3.33 11.09", "Si 0.49 10.61 11.08", "Ge 2.25 8.88 11.05", "Ge 4.22 4.07 9.96", "Si 9.78 9.61 9.92", "Ge 6.81 1.41 9.91", "Ge 1.27 6.96 9.91", "Si 6.99 6.84 9.85", "Ge 9.65 4.25 9.84", "Si 1.46 1.29 9.83", "Si 4.10 9.79 9.82", "Si 5.55 8.30 8.64", "Ge 8.34 11.05 8.63", "Ge 2.73 5.48 8.61"]}, "run_times": ["r²SCAN+rVV10 relaxation of the starting surface in our DFT code, with other functionals' single points (80 atoms): 508 s on 16 vCPUs (AMD EPYC).", "r²SCAN+rVV10 relaxations of a gas in our DFT code, with other functionals' single points, 6 runs (2 atoms): 29 to 682 s each on 8 vCPUs (AMD EPYC).", "relaxations with the treatment undone, on the learned potential PET-MAD-S (1.6): 88 s on 16 vCPUs (AMD EPYC).", "r²SCAN+rVV10 relaxations of the surfaces that products leave behind, in our DFT code, with other functionals' single points, 3 runs (78 atoms): 1,415 to 5,459 s each on 16 vCPUs (AMD EPYC).", "HSE06 single points in our DFT code, from r²SCAN+rVV10's states (80 atoms): 94 s on one H200.", "HSE06 single points in our DFT code, from r²SCAN+rVV10's states (78 atoms): 52 s on one H100.", "basin hopping on the learned potentials PET-MAD-XS and PET-MAD-S (1.6), 2 runs (80 atoms): 661 to 789 s each on 16 vCPUs (AMD EPYC, Intel Xeon).", "r²SCAN+rVV10 relaxations of a coverage's candidates in our DFT code, with other functionals' single points (80 atoms): 4,762 s on 16 vCPUs (Intel Xeon).", "relaxations with a learned potential, and not DFT (80 atoms): 1 s on one shared H100.", "HSE06 single points in our DFT code, from r²SCAN+rVV10's states (80 atoms): 3,693 s on 32 vCPUs (Intel Xeon).", "a look for atoms to remove, on the learned potential PET-MAD-S (1.6): 27 s on 16 vCPUs (AMD EPYC)."]}